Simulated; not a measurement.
{"formula": "Zr2Ag3", "space_group": "P4/nmm", "property": "relaxed structure and formation energy", "method": {"name": "r²SCAN", "program": "dft", "known_error": "On alloys and other crystals with few anions or none in our tests, it missed measured formation enthalpies by 0.05 eV per atom and volumes by 1.5% on average. Its competing phases and elements may have used any of our builds. Put on one zero, their energies agreed within 0.13 meV per atom in nine of ten, but about one magnetic run in fifty ended in another state."}, "notes": ["A learned potential took the relaxation's first steps, and DFT finished it. No distortion of lower symmetry was looked for, except any that an order of spins or orbitals brings, so the crystal may be unstable against one.", "The hull is built from a list of measured and predicted phases of these elements, in the same method. Most of those were relaxed by a learned potential and then loosely by DFT, which in a few left the potential's cell as it was.", "In our tests the cohesive energies of 22 transition metals missed by 0.4 eV per atom on average, and a compound carries its elements' errors in proportion.", "The states at the Fermi level are averaged over about 0.1 eV.", "A label such as Zr1 counts that element's sites, in the structure's order.", "The formation energy is relative to ω-Zr (lower in r²SCAN than its usual form) and fcc Ag.", "r²SCAN can give a metal moments that are too large, or that the real one lacks, and can choose the wrong order."], "structure": {"origin_choice": 2, "cell": {"a": 3.519, "c": 15.618}, "sites": [["Zr", "2c", 0.25, 0.25, 0.0602], ["Zr", "2c", 0.25, 0.25, 0.6462], ["Ag", "2c", 0.25, 0.25, 0.2543], ["Ag", "2c", 0.25, 0.25, 0.4548], ["Ag", "2c", 0.25, 0.25, 0.8383]], "relaxed_in": "r²SCAN", "before_relaxation": {"source": "a calculated one, made by putting other elements into a structure from the Materials Project or the Crystallography Open Database and relaxing it with the learned potential PET-OMat", "space_group": "P4/nmm", "origin_choice": 2, "cell": {"a": 3.536, "c": 15.718}, "sites": [["Zr", "2c", 0.25, 0.25, 0.0595], ["Zr", "2c", 0.25, 0.25, 0.6467], ["Ag", "2c", 0.25, 0.25, 0.254], ["Ag", "2c", 0.25, 0.25, 0.4541], ["Ag", "2c", 0.25, 0.25, 0.8394]]}}, "values": {"formation_energy_eV_per_atom": -0.083, "energy_above_hull_meV_per_atom": 15, "cohesive_energy_eV_per_atom": 4.08, "band_gap_eV": 0.0, "states_at_fermi_level_per_eV_per_atom": 0.31, "unenhanced_sommerfeld_coefficient_mJ_per_K2_per_mol_of_atoms": 0.74, "density_g_per_cm3": 8.69, "volume_Å3_per_atom": 19.34, "magnetic_order": "antiferromagnetic", "kind_of_order_is_decided_in_this_method": true, "net_moment_μB_per_formula_unit": 0.0, "dimensions_of_bonding": 3, "is_polar": false, "nearest_neighbours_Å": {"Ag–Ag": 2.86, "Zr–Ag": 2.93}, "neighbours": {"Zr1": "6 Ag (4 at 2.95, 1 at 3.03 and 1 at 3.46 Å) and 8 Zr (4 at 3.12 and 4 at 3.52 Å)", "Zr2": "10 Ag at 2.93 to 3.00 Å and 4 Zr at 3.52 Å", "Ag1": "5 Ag (4 at 2.88 and 1 at 3.13 Å) and 5 Zr (4 at 2.93 and 1 at 3.03 Å)", "Ag2": "5 Ag (4 at 2.86 and 1 at 3.13 Å) and 5 Zr (4 at 2.95 and 1 at 2.99 Å)", "Ag3": "4 Ag at 2.88 Å and 6 Zr (4 at 2.95, 1 at 3.00 and 1 at 3.46 Å)"}, "lowest_mixture_of_other_formulas": [{"formula": "ZrAg", "space_group": "P4/nmm", "share_of_atoms": 0.8, "formation_energy_eV_per_atom": -0.123, "structure_is_from": "the Materials Project"}, {"formula": "Ag", "share_of_atoms": 0.2}], "energy_above_that_mixture_meV_per_atom": 15}, "notes_on_the_results": {"notes": ["Another structure of this formula, one from Alexandria in space group I4/mmm, lies 40 meV per atom above the crystal."]}, "run_times": {"relaxation_and_ground_state": ["The learned potential PET-MAD, first guess at the structure, which DFT may not use (10 atoms): 13 s on 4 vCPUs (AMD EPYC).", "r²SCAN single point, 7 runs (10 atoms): from 9 s (196 k-points, light settings) to 25 s (432 k-points, spin-polarised, light settings) on 4 vCPUs (AMD EPYC), summing to 2.1 min.", "r²SCAN single point, 8 runs (spin-polarised): from 12 s (10 atoms, 484 k-points) to 3.6 min (40 atoms, 108 k-points, light settings) on 16 vCPUs (AMD EPYC), summing to 7.0 min.", "r²SCAN relaxation (10 atoms, 256 k-points, spin-polarised, 5 steps): 19 s on 16 vCPUs (AMD EPYC).", "r²SCAN single point with band energies (10 atoms, 484 k-points, bands at 130 k-points, spin-polarised): 30 s on 16 vCPUs (AMD EPYC).", "Together these used 2.3 vCPU-hours."]}}